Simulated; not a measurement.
{"series": "The hop of an interstitial Ge in crystals with a gap, at the charge +4", "what_changes": "the host", "about": "These values are gathered from the members' own records, and the series may have further members that aren't given here. A pair of members is compared in the methods that have both. The methods disagree on it if two put it in opposite orders, each by more than any stated margin, and it's otherwise too close to tell if one is within that margin. Signs are counted likewise. A percentage is null where the mean size is within the margin. Agreement between methods doesn't show that they're right.", "quantities": [{"quantity": "the migration volume, in Å³", "methods_and_checks": ["Plane-wave PAW DFT, from supercells' stresses, with each method on its own lattice. This kind missed its check against measurements. The main methods missed five measured migration volumes, all small, by 93% of their mean size on average. Only one was in a host with a gap, germanium, where r²SCAN has the right sign but over twice the size. No saddle's anisotropy was checked. A migration volume can depend on the supercell's size, mostly in oxides and Ge. In r²SCAN a larger supercell changed 13 of 77 migration volumes by over 10% and 0.5 Å³, with a median of 19% among those. Ten of them were among the 32 in oxides, and two among the five in Ge."], "members": [{"member": "3C-SiC", "note": "The atom that moves most is Si. In its lowest form the added Ge has taken a site of Si, and the atom between the sites is the Si that it ousted.", "HSE06": 3.4}, {"member": "anatase TiO2"}, {"member": "bixbyite In2O3"}, {"member": "bixbyite Sc2O3", "note": "This volume depends on the supercell, as a larger one changed it by +1.9 Å³ in r²SCAN, or 16% of the host's volume per atom."}, {"member": "bixbyite Y2O3"}, {"member": "monoclinic ZrO2"}, {"member": "polar Hf0.5Zr0.5O2 with its cations ordered"}, {"member": "rhombohedral LaAlO3", "note": "The atom that moves most is O. In its lowest form the added Ge has taken a site of Al, and the atom between the sites is the Al that it ousted."}, {"member": "zircon-type HfSiO4", "note": "The atom that moves most is Si."}, {"member": "zircon-type ZrSiO4", "note": "The atom that moves most is Si."}, {"member": "α-Al2O3", "note": "In its lowest form the added Ge has taken a site of Al, and the atom between the sites is the Al that it ousted."}]}]}